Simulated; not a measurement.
{"formula": "PdH2S4O14", "space_group": "P2_1/c", "property": "phonon spectrum", "method": {"name": "harmonic phonons by finite displacements in r²SCAN+rVV10", "program": "The DFT code for the forces and phonopy 4.13 for the interpolation, with our own scripts for the force constants and sums", "known_error": "In our tests of r²SCAN on magnetic insulators, mostly with a U, the highest optical frequency at Γ, without any longitudinal shift, was typically 1% from the measured one and at worst 35% (17 crystals), and the entropy, which lacks the spins' part, up to 22% too low (4)."}, "notes": ["The force constants are from frozen waves at 8 distinct wavevectors, on a superlattice that is at least 13 Å across.", "The LO–TO splitting is from Born charges and ε∞ found by perturbation theory with PBEsol+U, on the crystal as relaxed in PBEsol+U, with a U of 3.5 eV on Pd, so the longitudinal modes and the highest frequency are less sure than the rest.", "The optical frequencies at Γ are without the shift of the longitudinal modes.", "The sums over the modes are given whether or not the crystal survives to each temperature, and leave out anharmonicity, thermal expansion and the spins' part.", "An instability between the calculated wavevectors could be missed, as could a weak one to a uniform strain.", "The Debye temperature is that of a Debye spectrum with the same mean frequency, and can lie far from the usual one, which rests on the sound waves.", "The dispersion's lines are in the reciprocal axes of the conventional cell, and run from Γ up to the wave that doubles the primitive cell. A point with * is interpolated, which is least sure for the lowest branches, and can make a real mode imaginary. At ζ = 0 the longitudinal modes have their shift for that direction. Only the lowest and the highest modes are listed, and … stands for the rest.", "Wavevectors q are in the reciprocal axes of the conventional cell.", "The remaining notes are on the crystal's structure and ground state.", "Without a U, the gap in r²SCAN+rVV10 of a compound with moments on an open d shell can be several times too narrow.", "r²SCAN+rVV10 can choose the wrong magnetic order, or give one to a crystal that really has none."], "caution": "The crystal's structure or ground state is in some doubt; see the notes after the results.", "values": {"has_imaginary_modes": false, "highest_frequency_cm-1": 3092, "optical_frequencies_at_gamma_cm-1": [55, 56, 57, 66, 67, 68, 77, 83, 91, 92, 96, 98, 101, 106, 109, 112, 120, 129, 133, 154, 156, 158, 166, 171, 177, 184, 186, 187, 188, 188, 209, 218, 221, 222, 224, 225, 236, 247, 260, 310, 314, 320, 321, 321, 322, 329, 330, 332, 336, 350, 350, 428, 435, 436, 440, 470, 473, 486, 488, 505, 510, 519, 522, 542, 546, 547, 547, 548, 557, 562, 566, 571, 574, 577, 583, 634, 640, 640, 642, 660, 667, 686, 689, 711, 716, 719, 727, 765, 774, 775, 790, 958, 967, 967, 967, 1067, 1068, 1083, 1087, 1152, 1159, 1164, 1173, 1209, 1219, 1220, 1247, 1254, 1260, 1260, 1280, 1283, 1285, 1300, 1309, 1388, 1394, 1400, 1402, 2919, 2922, 2942, 2958], "highest_longitudinal_frequency_at_gamma_cm-1": 3092, "frequencies_at_zone_boundary_cm-1": {"q = (1/2, 0, 0)": [25, 39, 55, 59, 60, 63, 66, 67, 75, 77, 85, 91, 91, 92, 94, 96, 107, 111, 113, 122, 137, 140, 141, 142, 157, 169, 172, 173, 179, 188, 188, 191, 208, 209, 213, 215, 221, 221, 226, 238, 246, 264, 315, 316, 318, 319, 326, 326, 327, 328, 334, 336, 345, 355, 428, 435, 436, 440, 470, 473, 489, 490, 504, 513, 521, 521, 544, 546, 547, 551, 556, 558, 560, 567, 570, 575, 576, 582, 637, 637, 640, 642, 666, 668, 684, 688, 713, 716, 719, 729, 770, 778, 779, 784, 957, 965, 971, 978, 1076, 1076, 1076, 1077, 1155, 1170, 1174, 1177, 1209, 1219, 1219, 1250, 1254, 1260, 1262, 1286, 1288, 1295, 1309, 1314, 1396, 1398, 1400, 1414, 2920, 2921, 2945, 3056], "q = (0, 0, 1/2)": [33, 33, 46, 46, 56, 56, 64, 64, 73, 73, 84, 84, 86, 86, 96, 96, 110, 110, 115, 115, 133, 133, 150, 150, 165, 165, 177, 177, 186, 186, 188, 188, 196, 196, 222, 222, 224, 224, 241, 241, 247, 247, 315, 315, 320, 320, 321, 321, 330, 330, 332, 332, 349, 349, 432, 432, 438, 438, 471, 471, 489, 489, 505, 505, 529, 529, 544, 544, 548, 548, 556, 556, 566, 566, 574, 574, 579, 579, 639, 639, 640, 640, 665, 665, 688, 688, 715, 715, 723, 723, 769, 769, 799, 799, 962, 962, 968, 968, 1069, 1069, 1084, 1084, 1159, 1159, 1166, 1166, 1220, 1220, 1250, 1250, 1260, 1260, 1262, 1262, 1293, 1293, 1306, 1306, 1395, 1395, 1403, 1403, 2920, 2920, 2954, 2954], "q = (1/2, 0, 1/2)": [42, 42, 47, 47, 63, 63, 71, 71, 76, 76, 80, 80, 90, 90, 105, 105, 108, 108, 115, 115, 129, 129, 147, 147, 167, 167, 172, 172, 182, 182, 188, 188, 207, 207, 217, 217, 222, 222, 240, 240, 243, 243, 314, 314, 320, 320, 325, 325, 330, 330, 331, 331, 350, 350, 432, 432, 438, 438, 472, 472, 489, 489, 507, 507, 522, 522, 545, 545, 551, 551, 557, 557, 564, 564, 572, 572, 581, 581, 637, 637, 642, 642, 665, 665, 687, 687, 714, 714, 728, 728, 770, 770, 782, 782, 960, 960, 974, 974, 1074, 1074, 1081, 1081, 1163, 1163, 1176, 1176, 1219, 1219, 1243, 1243, 1259, 1259, 1265, 1265, 1300, 1300, 1306, 1306, 1389, 1389, 1405, 1405, 2920, 2920, 2982, 2982], "q = (0, 1/2, 1/2)": [44, 44, 54, 54, 62, 62, 64, 64, 73, 73, 82, 82, 90, 90, 105, 105, 110, 110, 118, 118, 134, 134, 141, 141, 162, 162, 175, 175, 188, 188, 191, 191, 203, 203, 215, 215, 228, 228, 232, 232, 253, 253, 311, 311, 315, 315, 322, 322, 329, 329, 336, 336, 346, 346, 433, 433, 440, 440, 472, 472, 489, 489, 510, 510, 527, 527, 542, 542, 550, 550, 558, 558, 559, 559, 579, 579, 580, 580, 638, 638, 642, 642, 665, 665, 691, 691, 716, 716, 723, 723, 771, 771, 801, 801, 961, 961, 974, 974, 1072, 1072, 1082, 1082, 1153, 1153, 1172, 1172, 1214, 1214, 1244, 1244, 1258, 1258, 1259, 1259, 1301, 1301, 1302, 1302, 1390, 1390, 1409, 1409, 2923, 2923, 2946, 2946], "q = (0, 1/2, 0)": [46, 46, 53, 53, 64, 64, 77, 77, 78, 78, 79, 79, 88, 88, 101, 101, 104, 104, 118, 118, 128, 128, 145, 145, 162, 162, 172, 172, 187, 187, 196, 196, 203, 203, 220, 220, 227, 227, 237, 237, 245, 245, 311, 311, 313, 313, 322, 322, 331, 331, 333, 333, 349, 349, 434, 434, 438, 438, 472, 472, 489, 489, 509, 509, 534, 534, 540, 540, 552, 552, 559, 559, 559, 559, 578, 578, 580, 580, 638, 638, 642, 642, 664, 664, 690, 690, 718, 718, 725, 725, 769, 769, 808, 808, 960, 960, 975, 975, 1071, 1071, 1083, 1083, 1151, 1151, 1173, 1173, 1214, 1214, 1243, 1243, 1256, 1256, 1262, 1262, 1291, 1291, 1307, 1307, 1391, 1391, 1411, 1411, 2923, 2923, 2944, 2944], "q = (1/2, 1/2, 1/2)": [47, 47, 63, 63, 65, 65, 75, 75, 76, 76, 82, 82, 91, 91, 95, 95, 119, 119, 121, 121, 128, 128, 154, 154, 154, 154, 171, 171, 184, 184, 188, 188, 201, 201, 221, 221, 222, 222, 227, 227, 251, 251, 309, 309, 317, 317, 320, 320, 330, 330, 334, 334, 349, 349, 433, 433, 439, 439, 474, 474, 488, 488, 514, 514, 524, 524, 543, 543, 551, 551, 556, 556, 563, 563, 578, 578, 579, 579, 636, 636, 643, 643, 665, 665, 689, 689, 718, 718, 728, 728, 778, 778, 784, 784, 958, 958, 979, 979, 1074, 1074, 1080, 1080, 1162, 1162, 1174, 1174, 1214, 1214, 1247, 1247, 1251, 1251, 1263, 1263, 1286, 1286, 1313, 1313, 1400, 1400, 1401, 1401, 2929, 2929, 2951, 2951], "q = (1/2, 1/2, 0)": [55, 55, 60, 60, 66, 66, 71, 71, 74, 74, 77, 77, 92, 92, 95, 95, 112, 112, 125, 125, 132, 132, 152, 152, 156, 156, 173, 173, 184, 184, 190, 190, 201, 201, 216, 216, 227, 227, 235, 235, 244, 244, 311, 311, 315, 315, 321, 321, 329, 329, 334, 334, 347, 347, 434, 434, 438, 438, 474, 474, 489, 489, 514, 514, 526, 526, 541, 541, 551, 551, 558, 558, 562, 562, 576, 576, 580, 580, 638, 638, 642, 642, 664, 664, 693, 693, 715, 715, 727, 727, 777, 777, 787, 787, 958, 958, 979, 979, 1074, 1074, 1079, 1079, 1158, 1158, 1176, 1176, 1214, 1214, 1244, 1244, 1253, 1253, 1260, 1260, 1292, 1292, 1313, 1313, 1395, 1395, 1406, 1406, 2926, 2926, 2956, 2956]}, "dispersion_cm-1": {"(ζ, 0, 0)": {"ζ = 0": [0, 0, 0, 55, 57, 57, 66, 67, 68, 77, 83, 91, 93, 95, 98, 101, 107, "…", 1414, 2919, 2922, 2942, 3089], "ζ = 1/4*": [17, 25, 42, 55, 57, 58, 66, 68, 73, 76, 77, 89, 92, 93, 101, "…", 1414, 2920, 2922, 2943, 3072], "ζ = 1/2": [25, 39, 55, 59, 60, 63, 66, 67, 75, 77, 85, 91, 91, 92, 94, "…", 1414, 2920, 2921, 2945, 3056]}, "(0, ζ, 0)": {"ζ = 0": [0, 0, 0, 55, 57, 57, 66, 68, 68, 77, 83, 91, 92, 95, 98, 102, 106, "…", 1414, 2919, 2922, 2943, 2958], "ζ = 1/4*": [30, 30, 42, 57, 60, 61, 65, 68, 76, 77, 83, 86, 88, 94, 97, "…", 1413, 2921, 2923, 2943, 2952], "ζ = 1/2": [46, 46, 53, 53, 64, 64, 77, 77, 78, 78, 79, 79, 88, 88, 101, 101, 104, 104, 118, 118, 128, 128, 145, 145, 162, 162, 172, 172, 187, 187, "…", 1307, 1307, 1391, 1391, 1411, 1411, 2923, 2923, 2944, 2944]}, "(0, 0, ζ)": {"ζ = 0": [0, 0, 0, 55, 57, 57, 66, 67, 68, 77, 83, 91, 92, 95, 98, 101, 109, "…", 1402, 2919, 2922, 2942, 2963], "ζ = 1/4*": [11, 22, 28, 51, 59, 61, 61, 67, 72, 78, 81, 81, 91, 96, 97, "…", 1403, 2919, 2921, 2945, 2961], "ζ = 1/2": [33, 33, 46, 46, 56, 56, 65, 65, 73, 73, 84, 84, 86, 86, 96, 96, 110, 110, 115, 115, 133, 133, 150, 150, 165, 165, 177, 177, 186, 186, "…", 1306, 1306, 1395, 1395, 1403, 1403, 2920, 2920, 2954, 2954]}}, "density_of_states": {"bin_width_cm-1": 200, "percent_of_modes": [26, 17, 19, 12, 4, 6, 11, 2, 0, 0, 0, 0, 0, 0, 3, 0]}, "mean_frequency_cm-1": 626, "mean_frequency_by_element_cm-1": {"Pd": 149, "H": 1543, "S": 661, "O": 519}, "debye_temperature_of_the_mean_frequency_K": 1201, "widest_gap_cm-1": 1503, "branch_groups": [{"branches": 42, "range_cm-1": [0, 267], "kinetic_energy_percent": {"O": 69, "S": 16, "Pd": 14}}, {"branches": 10, "range_cm-1": [309, 337], "kinetic_energy_percent": {"O": 87, "S": 12}}, {"branches": 2, "range_cm-1": [345, 361], "kinetic_energy_percent": {"O": 81, "S": 18}}, {"branches": 4, "range_cm-1": [428, 440], "kinetic_energy_percent": {"O": 98}}, {"branches": 2, "range_cm-1": [470, 474], "kinetic_energy_percent": {"O": 82}}, {"branches": 2, "range_cm-1": [486, 491], "kinetic_energy_percent": {"O": 79, "S": 13}}, {"branches": 16, "range_cm-1": [503, 583], "kinetic_energy_percent": {"O": 73, "S": 25}}, {"branches": 4, "range_cm-1": [634, 644], "kinetic_energy_percent": {"O": 68, "S": 30}}, {"branches": 2, "range_cm-1": [660, 668], "kinetic_energy_percent": {"H": 65, "O": 30}}, {"branches": 2, "range_cm-1": [684, 693], "kinetic_energy_percent": {"H": 56, "O": 37}}, {"branches": 4, "range_cm-1": [711, 730], "kinetic_energy_percent": {"O": 51, "H": 25, "S": 24}}, {"branches": 4, "range_cm-1": [765, 840], "kinetic_energy_percent": {"O": 77, "S": 18}}, {"branches": 4, "range_cm-1": [955, 979], "kinetic_energy_percent": {"O": 77, "S": 22}}, {"branches": 4, "range_cm-1": [1067, 1087], "kinetic_energy_percent": {"O": 87, "S": 12}}, {"branches": 4, "range_cm-1": [1151, 1180], "kinetic_energy_percent": {"O": 64, "S": 25, "H": 11}}, {"branches": 12, "range_cm-1": [1209, 1318], "kinetic_energy_percent": {"O": 43, "S": 32, "H": 25}}, {"branches": 4, "range_cm-1": [1388, 1416], "kinetic_energy_percent": {"O": 50, "S": 44}}, {"branches": 2, "range_cm-1": [2919, 2929], "kinetic_energy_percent": {"H": 93}}, {"branches": 2, "range_cm-1": [2942, 3092], "kinetic_energy_percent": {"H": 93}}], "zero_point_energy_meV_per_atom": 116.4, "vibrational_free_energy_meV_per_atom": {"50 K": 116, "100 K": 114, "200 K": 106, "298 K": 91, "600 K": 19, "1000 K": -125}, "vibrational_entropy_J_per_K_mol_atoms": {"50 K": 1.9, "100 K": 5.2, "200 K": 11.3, "298 K": 16.5, "600 K": 28.8, "1000 K": 39.8}, "isochoric_heat_capacity_J_per_K_mol_atoms": {"50 K": 3.2, "100 K": 6.6, "200 K": 11.4, "298 K": 14.7, "600 K": 20.1, "1000 K": 22.6}, "isochoric_specific_heat_at_298_K_J_per_g_K": 0.67, "mean_on_site_force_constant_N_per_m": {"Pd": 196, "H": 198, "S": 1229, "O": 409}, "rms_displacement_along_one_axis_at_298_K_Å": {"Pd": 0.11, "H": 0.185, "S": 0.116, "O": 0.144}, "rms_displacement_along_one_axis_at_0_K_Å": {"Pd": 0.04, "H": 0.136, "S": 0.047, "O": 0.067}, "rms_displacement_by_axis_at_298_K_Å": {"Pd": {"a": 0.113, "b": 0.104, "c": 0.108}, "H": {"a": 0.148, "b": 0.184, "c": 0.205}, "S": {"a": 0.114, "b": 0.108, "c": 0.122}, "O": {"a": 0.139, "b": 0.135, "c": 0.154}}}, "structure": {"cell": {"a": 9.184, "b": 6.803, "c": 9.066, "beta": 116.98}, "sites": [["Pd", "2a", 0, 0, 0], ["H", "4e", 0.4693, 0.2132, 0.5598], ["S", "4e", 0.2035, 0.6818, 0.8843], ["S", "4e", 0.274, 0.1355, 0.6145], ["O", "4e", 0.0686, 0.6873, 0.7188], ["O", "4e", 0.1457, 0.0033, 0.4651], ["O", "4e", 0.1667, 0.2375, 0.1479], ["O", "4e", 0.208, 0.6475, 0.4822], ["O", "4e", 0.3559, 0.2401, 0.0339], ["O", "4e", 0.3595, 0.6226, 0.898], ["O", "4e", 0.3842, 0.0133, 0.7437]], "relaxed_in": "r²SCAN+rVV10", "starting_structure": "a calculated one from the Materials Project"}, "ground_state": {"method": "r²SCAN+rVV10", "program": "dft", "energy_above_hull_meV_per_atom": 0, "magnetic_order": "ferromagnetic", "kind_of_order_is_decided_in_this_method": false}, "notes_on_the_results": {"notes": ["The zone's boundary is listed only where a wave doubles the cell. The softest mode there has 46% of its kinetic energy on O, 28% on Pd and 26% on S, and moves the atoms mostly along c.", "The forces are those of its calculated ferromagnetic order at 0 K.", "The remaining notes are on the crystal's structure and ground state.", "The magnetic order is undecided, since the lowest states are too close to rank with confidence."]}, "run_times": {"this_property": ["r²SCAN+rVV10 single point, 297 runs (spin-polarised): from 33 s (42 atoms, 64 k-points) to 5.6 min (84 atoms, 32 k-points) on 16 vCPUs, summing to 7.4 h.", "PBEsol+U single point (42 atoms, 24 k-points, spin-polarised): 7 s on 16 vCPUs (AMD EPYC).", "PBEsol+U relaxation, 2 runs (42 atoms, spin-polarised): 32 s (72 k-points, 2 steps) and 47 s (24 k-points, 14 steps) on 16 vCPUs (AMD EPYC).", "PBEsol+U single point with band energies, 2 runs (42 atoms, 72 k-points, spin-polarised): 28 s (bands at 23 k-points) and 75 s (bands at 54 k-points) on 16 vCPUs (AMD EPYC).", "PBEsol+U DFPT permittivity and Born charges with their ground state (42 atoms, 36 k-points, further k-points of its own for the field's response, spin-polarised): 84 s on 16 vCPUs (AMD EPYC).", "phonopy, phonon spectrum and thermal properties from given force constants (42 atoms): 15 s on 4 vCPUs (AMD EPYC).", "phonopy, phonon density of states from given force constants (42 atoms): 5 s on 4 vCPUs (AMD EPYC).", "phonopy, phonon dispersion from given force constants (42 atoms): 3 s on 4 vCPUs (AMD EPYC).", "Together these used 119 vCPU-hours."]}}